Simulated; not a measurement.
{"formula": "Mg5Zn4Al4", "space_group": "I4/m", "property": "Bader charges", "method": {"name": "r²SCAN, with Bader's analysis of the density", "program": "our DFT code", "known_error": "In our tests on over 100 crystals, our DFT code's and VASP's mean charges of an element differed by 0.01 e in the median, and by about 0.3 e at most, in perchlorates, where our DFT code's match a calculation with all the electrons."}, "notes": ["Sites are numbered by element in the order of the structure's list, and are given only where an element's atoms differ by 0.05 e or more.", "A Bader charge is not an oxidation state: in a salt it's usually smaller, and in an alloy it also counts how the atoms share the space.", "Our own script averages the atoms' charges, and gives any maximum of the density on a bond between two like atoms of a non-metal or metalloid to those atoms.", "Electrons between the atoms, as in an electride, count as an atom's unless the density has a maximum there."], "structure": {"cell": {"a": 10.883, "c": 3.97}, "sites": [["Mg", "2a", 0, 0, 0], ["Mg", "8h", 0.2968, 0.3683, 0], ["Zn", "8h", 0.0594, 0.2439, 0], ["Al", "8h", 0.105, 0.5805, 0]], "relaxed_in": "r²SCAN", "starting_structure": "a calculated one from the Alexandria database"}, "values": {"mean_charges_e": {"Mg": 1.48, "Zn": -2.14, "Al": 0.29}, "charges_of_unlike_sites_e": {"Mg1": 1.35, "Mg2": 1.51}, "mean_basin_volumes_Å3": {"Mg": 7.7, "Zn": 32.5, "Al": 16.6}}, "ground_state": {"method": "r²SCAN", "program": "our DFT code", "energy_above_hull_meV_per_atom": 54, "magnetic_order": "none"}, "run_times": {"this_property": ["Our DFT code, r²SCAN single point with Bader charges (13 atoms, 375 k-points): 12 s on 16 vCPUs (AMD EPYC)."]}}